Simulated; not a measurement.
{"formula": "NaSmP2S6", "space_group": "P2_1/c", "property": "relaxed structure and ground state", "method": {"name": "r²SCAN+D4", "program": "our DFT code", "in_general": "The crystal is relaxed with density functional theory in our DFT code, a plane-wave PAW code, using r²SCAN+D4, with spin. That is r²SCAN, a meta-GGA functional, with the D4 correction for dispersion forces. DFT starts from a learned potential's guess (PET-MAD or PET-OMat) where that lies near the starting structure, and from the starting structure too where the guess goes far. A few collinear magnetic orders are tried wherever a moment survives, and the relaxation keeps the starting symmetry unless such an order lowers it. All this is at 0 K, for perfectly ordered crystals, without zero-point energy, spin–orbit coupling or a Hubbard U. D4 adds an attraction between pairs of atoms, whose strength goes by their elements, their numbers of neighbours and their estimated charges, and a term for triples. For many elements the pairs' strength can change abruptly with the number of neighbours, which put steps of up to 40 meV per atom in the energies of their measured crystals as we scaled the cells. Such steps turned up with Be, Na, Mg, K, Ca, Cr, Mn, Fe, Co, Ni, Rb, Sr, Tc, Ru, Pd, In, Sn, Cs, Ba, Eu, Re, Os, Tl and Pb, though seldom with some of them. Smaller ones, of up to about 7 meV per atom, also turned up with some of the other elements, most often Mo and W.", "caveats": ["Sm's empty 4f level may really lie below the conduction band, and narrow the gap.", "Holding 4f in the core leaves false steps in formation energy. Beyond La's own error against measurement, our sesquioxides in plain r²SCAN are bound too weakly by 0.4 eV for each Pr, 0.25 for Nd and 0.1 for Sm, and too strongly by up to 0.1 for Tb to Er and 0.2 for Tm.", "The steps are smaller in alloys. The energy above competing phases mostly cancels these steps. A frozen 4f shell overstates the lanthanides' contraction. In our r²SCAN tests against measured cells, insulators' volumes were typically 2% too large with Pr or Nd and 1 to 2% too small with Dy to Tm, against 0.5% too large with Y, La or Lu.", "Our PAW files hold the 4f electrons of Sm in the core, as those of a trivalent ion, so its 4f moments and levels are left out unless a method treats that shell by name."]}, "notes": ["Sm is calculated as trivalent, with its 4f electrons held in the core, so their moment and levels are left out. Its PAW file is pslibrary's, regenerated by Quantum ESPRESSO 7.5's atomic code with an added f projector that was set by agreement with VASP.", "Holding 4f in the core leaves false steps in formation energy. Beyond La's own error against measurement, our sesquioxides in plain r²SCAN are bound too weakly by 0.4 eV for each Pr, 0.25 for Nd and 0.1 for Sm, and too strongly by up to 0.1 for Tb to Er and 0.2 for Tm. Gd's and Lu's, with 4f in the valence, are 0.15 and 0.2 too weak on that scale. The steps are smaller in alloys. The energy above competing phases mostly cancels these steps. A frozen 4f shell overstates the lanthanides' contraction. In our r²SCAN tests against measured cells, insulators' volumes were typically 2% too large with Pr or Nd and 1 to 2% too small with Dy to Tm, against 0.5% too large with Y, La or Lu. Sm's empty 4f level may really lie below the conduction band, and narrow the gap.", "The dispersion term of r²SCAN+D4 can change abruptly with an atom's number of neighbours. As we scaled measured crystals' cells, this put steps of up to 18 meV per atom in the energies of some with Na. We didn't check this crystal or its elements' references for such a step. One could make its cell and energy wrong."], "values": {"volume_Å3_per_atom": 21.78, "density_g_per_cm3": 3.26, "band_gap_eV": 3.14, "least_direct_gap_eV": 3.23, "magnetic_order_without_4f_moments": "none"}, "structure": {"cell": {"a": 11.578, "b": 7.314, "c": 11.055, "beta": 111.48}, "sites": [["Na", "4e", 0.1421, 0.1115, 0.3789], ["Sm", "4e", 0.346, 0.6113, 0.59], ["P", "4e", 0.1901, 0.6146, 0.2461], ["P", "4e", 0.323, 0.104, 0.749], ["S", "4e", 0.0834, 0.5047, 0.333], ["S", "4e", 0.1181, 0.6982, 0.0601], ["S", "4e", 0.2159, 0.2025, 0.1317], ["S", "4e", 0.3036, 0.6848, 0.8524], ["S", "4e", 0.4061, 0.188, 0.9362], ["S", "4e", 0.4492, 0.5201, 0.1863]], "relaxed_in": "r²SCAN+D4", "starting_structure": "a measured one from the Crystallography Open Database", "before_relaxation": {"space_group": "P2_1/c", "cell": {"a": 11.579, "b": 7.299, "c": 11.072, "beta": 111.3}, "sites": [["Na", "4e", 0.1397, 0.109, 0.3791], ["Sm", "4e", 0.3461, 0.6099, 0.5906], ["P", "4e", 0.1927, 0.6145, 0.2493], ["P", "4e", 0.3232, 0.1036, 0.7495], ["S", "4e", 0.0879, 0.5068, 0.3385], ["S", "4e", 0.1191, 0.7004, 0.0651], ["S", "4e", 0.216, 0.2029, 0.1333], ["S", "4e", 0.307, 0.6853, 0.8547], ["S", "4e", 0.407, 0.1877, 0.9356], ["S", "4e", 0.4491, 0.5197, 0.1857]]}}, "measured": ["Measured at an unlisted temperature: a = 11.579 Å, b = 7.299 Å, c = 11.072 Å and β = 111.30° (Goh et al., Journal of Solid State Chemistry 160, 195, 2001; COD 1526110). The relaxed volume is 0.1% smaller. In the measured cell, the relaxed fractional coordinates put every atom within 0.07 Å of its measured place."], "notes_on_the_results": {"notes": ["Relaxed NaSmP₂S₆: space group P2_1/c, 40 atoms in the primitive cell, 21.78 Å³ per atom, 3.26 g/cm³", "Neighbours: Na has 8 S at 2.90 to 3.38 Å [1 more S at 4.03 Å]. Sm has 9 S at 2.87 to 3.41 Å. P1 and P2 have 3 S at 1.99 to 2.04 Å and 1 P at 2.21 Å. S1 has 1 P at 1.99 Å, 2 Na at 2.90 and 2.96 Å and 1 Sm at 3.41 Å. S2 and S3 have 1 P at 2.01 Å, 1 Sm at 2.87 to 2.89 Å and 2 Na at 2.94 to 3.38 Å. S4 and S5 have 1 P at 2.03 Å, 2 Sm at 2.90 to 3.16 Å and 1 Na at 2.95 to 3.24 Å. S6 has 1 P at 2.04 Å and 2 Sm at 2.89 and 2.98 Å. The shortest Sm–P distance is 3.54 Å and Na–P 3.58 Å.", "Formation energy: −1.111 eV per atom, from bcc Na (space group Im-3m), rhombohedral Sm (space group R-3m), black P (space group Cmce; measured enthalpies usually start from red P or else from white P, which lies higher) and orthorhombic S₈ (space group Fddd).", "Magnetism: no moments survive from a start with parallel spins. Sm's 4f moment is left out, since its 4f electrons are held in the core.", "Band gap (r²SCAN+D4): 3.14 eV, indirect, from a point near k = (0.37, 0.24, −0.38) to a point near k = (0.05, 0, −0.41). At their nearest, the two edges' k-points lie 0.28 Å⁻¹ apart. The least direct gap is 3.23 eV, at Γ. Here k is in the reciprocal axes of the conventional cell."]}, "run_times": {"this_calculation": ["The learned potential PET-OMat, first guess at the structure, which DFT may not use (40 atoms): 16 s on 4 vCPUs (AMD EPYC).", "Our DFT code, r²SCAN+D4 single point, 2 runs (40 atoms): 18 s (48 k-points) and 34 s (12 k-points, spin-polarised) on 16 vCPUs (Intel Xeon).", "Our DFT code, r²SCAN+D4 relaxation (40 atoms, 12 k-points, 7 steps): 19 s on 16 vCPUs (Intel Xeon).", "Our DFT code, r²SCAN+D4 single point with band energies, 3 runs (40 atoms, 12 k-points): from 24 s (bands at 26 k-points) to 46 s (bands at 51 k-points) on 16 vCPUs (Intel Xeon), summing to 1.7 min.", "Together these used 47 vCPU-minutes."]}}